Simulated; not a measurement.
{"film": "amorphous Ga–Zn oxide (Ga:Zn = 1:2)", "defect": "one H in an oxygen vacancy", "method": "Plane-wave PAW DFT in VASP 6.6.1, with the potentials In_d, Ga_d_GW, Zn, O and H, at 450 eV, in a periodic amorphous cell of about 72 metal atoms, made self-consistent at the one k-point (¼, ¼, ¼). Each run begins with a rough one in PBEsol, which in a charged cell gives a BRMIX warning, as it starts from neutral atoms. Every run is a single point at a structure that r²SCAN relaxed in our DFT code, in a cell that a learned potential had quenched. A defect's structure is a minimum from a search about one site. It needn't be the lowest there, nor its charge the stable one. The cell has one defect for about 100 O, and a uniform background cancels any charge. Its O are matched to the perfect film's by the least movement, which also names any vacant site, and a distance from the defect is from the nearest of that site and its H. r²SCAN and LAK are meta-GGAs, and HSE06 is a screened hybrid. A hyperfine coupling, as ESR or ENDOR sees it, is between the cell's one unpaired electron and a nucleus, with the atoms at rest, scalar relativity and no spin–orbit coupling. It has an isotropic (Fermi contact) part and a dipolar one, and its principal values include both. The core's polarisation is included for O, and left out for the metals. The nuclear g-factors are 5.586 for ¹H, −0.758 for ¹⁷O, 1.231 for ¹¹⁵In, 1.344 for ⁶⁹Ga and 0.350 for ⁶⁷Zn, from PySCF's table. An atom's spin is that within its own sphere, so the atoms' spins add up to less than one, and H's small sphere holds only about 37% of a neutral H atom's. The spread is the share of the atoms over which the spin lies, by the participation ratio of their spins' sizes. The pattern's standard deviation is that in field of all the ESR lines together, resolved splittings included, from the couplings of all the cell's In, Ga and H, taken as those isotopes, over all directions, at a g of 2 and in a much greater field. It isn't one line's width, and where one nucleus gives most of it, ESR may see separate lines. In, Ga and Zn count as bonded to O within 2.65, 2.35 and 2.5 Å, and to H within 2.45, 2.2 and 2.25, and H to O within 1.3.", "film's_making": "The film is modelled by 7 cubic, periodic and stoichiometric cells of 156 atoms, with no surface and no hydrogen of their own. A learned potential cooled each from a melt, at 30 K/ps from 1,900 to 700 K, at no pressure. Most compositions were cooled more slowly, but those like this one then tend to crystallise. 1 more of this film's cells was dropped for beginning to crystallise. r²SCAN relaxed the cells to zero pressure, though a cube keeps a shear stress of about 1 GPa, and aged them: it put a vacancy (neutral, and +2) or a proton at each O, or a hydride beside each metal atom, relaxed, undid that and relaxed again, and kept any form that was over 0.04 eV lower with no O–O or metal–metal bond. A wider search can still find lower ones. A sputtered or ALD film isn't made so, and its structure may differ.", "known_errors": "Such a form is almost never the stable one, and many sites have none. Of about 2,100, 99% lay over the mean of the two neighbouring charges in HSE06, and a neutral H atom by 1.7 to 3.2 eV. In eight small radicals in r²SCAN, each element's largest principal values were on average within 3% of those of PySCF with all electrons. In another, whose spin lies in a p orbital of O, r²SCAN's isotropic part there was 50% too large, and HSE06's 4%. At a Zn with spin in its d shell, the core's term that is left out can exceed the isotropic coupling. In six defects' cells in r²SCAN, four k-points moved the largest isotropic coupling by at most 3%, though in three the gap closed, so a larger cell, which wasn't tried, might not hold the electron so. LAK's and HSE06's values are at r²SCAN's structure, and would differ at their own. No second code has repeated a film.", "lab_check": "Against the largest principal values at ten nuclei, of interstitial Zn in ZnSe, H in CaF₂, muonium in MgO and the radicals ZnH, GaO and InO, HSE06's median miss was 5%, with eight within 30%, which passes our bars of 15% and three quarters. r²SCAN's was 5%, and LAK's 6%. But the only Ga and In among them, in GaO and InO, were 46 and 68% too small in HSE06, 30 and 44% in r²SCAN, and 10 and 12% in LAK. We found no measured coupling of a vacancy, or in a film.", "series": "Hyperfine couplings: single H atoms in oxygen vacancies in amorphous Ga–Zn oxide (Ga:Zn = 1:2)", "cell": {"name": "cell 6, site 73", "atoms_with_no_defect": "Ga24 Zn48 O84", "side_Å": 12.54, "film's_density_g/cm³": 5.14}, "charge": "0", "hydrogen_is": "H on metal", "metals_about_the_vacant_site_in_the_perfect_film": "GaZn2", "atoms_within_4_Å_of_the_defect_or_described_below,_by_their_numbers_in_this_cell,_xyz_in_Å": "the vacant site: -0.69 -0.46 0.82; H 155: 0.00 0.00 0.00; Zn 46: 0.92 -0.88 1.05; Zn 50: -1.05 0.98 -0.91; Ga 17: -1.90 -1.19 2.06; O 105: -3.30 -1.49 0.91; O 95: -2.10 -0.21 -2.01; O 138: -2.46 0.32 3.02; O 99: -0.05 2.18 -1.99; O 148: 2.31 0.51 1.90; O 76: -2.16 2.23 0.19; O 77: 2.52 -1.83 0.32; Zn 44: -3.26 -1.30 -0.98; O 121: 1.37 -2.14 2.71; O 147: -1.85 -2.68 3.09; Zn 66: -2.65 2.00 2.09; Zn 47: -0.61 3.25 0.84; Zn 53: -0.72 1.04 3.93; O 137: 1.22 3.26 1.13; O 143: -0.88 2.63 2.85; Ga 8: 1.61 2.01 -2.84; Zn 31: 3.72 -0.39 0.86; O 150: 2.38 0.38 -3.08; Zn 58: -0.02 -2.99 3.73; Zn 41: 2.19 -0.66 3.55; Zn 33: -4.57 -2.68 1.55; Zn 48: -3.67 0.37 4.61", "about_this_form": ["A wider search in r²SCAN has since found a lower form at this site and charge.", "In r²SCAN this form's highest filled level lies over the conduction edge or within 0.3 eV of it, so in a larger cell the band may take its electrons."], "electrons": "one more than O²⁻, OH⁻, H⁻ and H₂ need", "spin's_spread": {"r²SCAN": 0.039, "LAK": 0.039, "HSE06": 0.033}, "atom_with_the_most_spin_in_its_sphere": {"r²SCAN": "Ga 17", "LAK": "Ga 17", "HSE06": "Ga 17"}, "nuclei,_which_are_any_H_and_the_atoms_with_the_most_spin_or_contact_density": [{"nucleus": "¹H of atom 155", "neighbours_(and_how_many_O_each_metal_has)": "Zn at 1.65 Å (3 O), Zn at 1.71 Å (3 O); nearest O at 2.91 and 2.96 Å", "spin_in_s,_p_and_d": {"r²SCAN": "0.041 0.001 0.000", "LAK": "0.041 0.001 0.000", "HSE06": "0.038 0.001 0.000"}, "isotropic_coupling_MHz": {"r²SCAN": 163, "LAK": 163, "HSE06": 148}, "principal_values_MHz": {"r²SCAN": [159, 161, 169], "LAK": [159, 162, 169], "HSE06": [144, 146, 154]}}, {"nucleus": "⁶⁹Ga of atom 17", "neighbours": "O at 1.82, 1.84 and 1.88 Å; nearest metal Zn at 3.02 Å", "from_the_defect_Å": 1.88, "in_the_perfect_film": "O at 1.80, 1.82, 1.83 and 1.88 Å; nearest metal Zn at 3.10 Å", "moved_from_there_Å": 0.15, "spin_in_s,_p_and_d": {"r²SCAN": "0.104 0.110 0.005", "LAK": "0.108 0.110 0.003", "HSE06": "0.109 0.115 0.008"}, "isotropic_coupling_MHz": {"r²SCAN": 2005, "LAK": 2094, "HSE06": 2075}, "principal_values_MHz": {"r²SCAN": [1934, 1935, 2145], "LAK": [2019, 2020, 2244], "HSE06": [2000, 2001, 2222]}}, {"nucleus": "¹⁷O of atom 147", "neighbours_(and_how_many_O_each_metal_has)": "Ga at 1.82 Å (3 O), Zn at 1.92 Å (4 O), Zn at 1.96 Å (4 O)", "from_the_defect_Å": 3.38, "in_the_perfect_film": "Ga at 1.80 Å (4 O), Zn at 1.92 Å (4 O), Zn at 1.95 Å (4 O)", "moved_from_there_Å": 0.33, "spin_in_s,_p_and_d": {"r²SCAN": "0.006 0.063 0.000", "LAK": "0.006 0.066 0.000", "HSE06": "0.006 0.062 0.000"}, "isotropic_coupling_MHz": {"r²SCAN": -54.1, "LAK": -56.3, "HSE06": -53.1}, "principal_values_MHz": {"r²SCAN": [-40.9, -41.5, -80.0], "LAK": [-43.9, -44.2, -80.8], "HSE06": [-39.7, -40.7, -78.9]}}, {"nucleus": "¹⁷O of atom 138", "neighbours_(and_how_many_O_each_metal_has)": "Ga at 1.88 Å (3 O), Zn at 1.93 Å (4 O), Zn at 2.00 Å (5 O), Zn at 2.09 Å (4 O)", "from_the_defect_Å": 2.92, "in_the_perfect_film": "Ga at 1.88 Å (4 O), Zn at 1.92 Å (4 O), Zn at 1.98 Å (5 O), Zn at 2.06 Å (4 O)", "moved_from_there_Å": 0.06, "spin_in_s,_p_and_d": {"r²SCAN": "0.007 0.044 0.000", "LAK": "0.007 0.048 0.000", "HSE06": "0.008 0.044 0.000"}, "isotropic_coupling_MHz": {"r²SCAN": -66.0, "LAK": -65.9, "HSE06": -66.6}, "principal_values_MHz": {"r²SCAN": [-56.8, -57.1, -84.2], "LAK": [-56.7, -57.1, -83.8], "HSE06": [-57.0, -57.5, -85.3]}}, {"nucleus": "⁶⁷Zn of atom 46", "neighbours": "O at 2.00, 2.13 and 2.14 Å; H at 1.65 Å; nearest metal Zn at 2.81 Å", "from_the_defect_Å": 1.65, "in_the_perfect_film": "O at 1.92, 1.99, 2.01 and 2.11 Å; nearest metal Zn at 2.75 Å", "moved_from_there_Å": 0.9, "spin_in_s,_p_and_d": {"r²SCAN": "0.000 0.015 0.022", "LAK": "-0.002 0.013 0.023", "HSE06": "0.002 0.017 0.019"}, "isotropic_coupling_MHz": {"r²SCAN": -0.5, "LAK": -9.8, "HSE06": 5.7}, "principal_values_MHz": {"r²SCAN": [-1.7, -7.7, 7.8], "LAK": [-1.2, -11.4, -16.9], "HSE06": [-1.3, 4.0, 14.4]}}, {"nucleus": "⁶⁷Zn of atom 50", "neighbours": "O at 1.90, 1.93 and 1.99 Å; H at 1.71 Å; nearest metal Zn at 2.90 Å", "from_the_defect_Å": 1.71, "in_the_perfect_film": "O at 1.93, 1.94, 1.99 and 1.99 Å; nearest metal Zn at 2.80 Å", "moved_from_there_Å": 0.39, "spin_in_s,_p_and_d": {"r²SCAN": "0.010 0.015 0.008", "LAK": "0.010 0.015 0.008", "HSE06": "0.010 0.014 0.006"}, "isotropic_coupling_MHz": {"r²SCAN": 44.0, "LAK": 42.4, "HSE06": 41.3}, "principal_values_MHz": {"r²SCAN": [39.8, 41.2, 50.9], "LAK": [38.2, 39.6, 49.4], "HSE06": [37.7, 38.8, 47.5]}}, {"nucleus": "⁶⁷Zn of atom 48", "neighbours": "O at 2.00, 2.00, 2.02, 2.13 and 2.23 Å; nearest metal Ga at 2.99 Å", "from_the_defect_Å": 4.88, "in_the_perfect_film": "O at 1.98, 2.00, 2.03, 2.13 and 2.25 Å; nearest metal Ga at 3.00 Å", "moved_from_there_Å": 0.02, "spin_in_s,_p_and_d": {"r²SCAN": "0.004 0.003 0.002", "LAK": "0.004 0.003 0.002", "HSE06": "0.004 0.003 0.001"}, "isotropic_coupling_MHz": {"r²SCAN": 18.3, "LAK": 16.1, "HSE06": 15.6}, "principal_values_MHz": {"r²SCAN": [17.4, 17.7, 19.8], "LAK": [15.2, 15.5, 17.7], "HSE06": [14.8, 15.0, 17.0]}}, {"nucleus": "⁶⁷Zn of atom 33", "neighbours": "O at 1.85, 1.86 and 2.00 Å; nearest metal Zn at 2.87 Å", "from_the_defect_Å": 4.52, "in_the_perfect_film": "O at 1.84, 1.86 and 1.99 Å; nearest metal Zn at 2.77 Å", "moved_from_there_Å": 0.3, "spin_in_s,_p_and_d": {"r²SCAN": "0.005 0.002 0.000", "LAK": "0.004 0.002 0.000", "HSE06": "0.004 0.002 0.000"}, "isotropic_coupling_MHz": {"r²SCAN": 21.5, "LAK": 19.1, "HSE06": 18.2}, "principal_values_MHz": {"r²SCAN": [21.2, 21.3, 22.1], "LAK": [18.7, 18.8, 19.8], "HSE06": [17.9, 18.0, 18.9]}}], "ESR_pattern's_standard_deviation_mT": {"whole": {"r²SCAN": 80.2, "LAK": 83.8, "HSE06": 83.0}, "without_the_nucleus_that_adds_most": {"r²SCAN": 3.0, "LAK": 3.0, "HSE06": 2.7}}, "run_times": ["r²SCAN single point with spin, and hyperfine couplings, in VASP (156 atoms): 961 s on 16 vCPUs (Intel Xeon).", "LAK single point with spin, and hyperfine couplings, in VASP (156 atoms): 1,014 s on 16 vCPUs (AMD EPYC).", "HSE06 single point with spin, and hyperfine couplings, in VASP (156 atoms): 3,369 s on 32 vCPUs (Intel Xeon)."]}